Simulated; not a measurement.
{"formula": "Hf3Ru2", "space_group": "P4/mmm", "property": "optical response and colour of a metal", "method": {"name": "r²SCAN", "program": "dft", "known_error": "In our tests on 21 metals, its reflectance near 633 nm missed the measured one by 4 percentage points in the median, but by 19 to 28 in copper, TiN and AuAl₂, and in an earlier test by 38 in VN."}, "notes": ["The spectrum is that of independent particles, without local fields or spin–orbit coupling. The free electrons' damping isn't calculated, but taken as 0.1 eV. The transitions between bands are smeared by 0.1 eV, and their lifetimes, which would smooth peaks and dips, are left out.", "A reflectance is a flat surface's at normal incidence, and the colour is that of its mirror reflection in daylight. They and ε are means over polarisations. The film is free-standing and has that mean ε, and the sunlight is AM1.5G. The sphere is far smaller than the wavelength, and a value for a range is a mean over photon energy.", "The lowest plasmon is taken as the first energy at which ε₁ rises through zero with an ε₂ under 2, or under 5 if that zero is sharp. The strongest peak of energy loss can lie far higher. Over 8 eV ε₁ often grazes zero, so the plasmon can be many eV wide, and another zero could have counted. Its energy hasn't been tested against measurement."], "values": {"unscreened_plasma_energy_of_free_electrons_eV": 3.49, "least_unscreened_plasma_energy_over_polarisations_eV": 2.48, "polarisation_of_plasmon_and_onset": "across c", "lowest_plasmon_eV": 13.6, "interband_onset_eV": null, "reflectance_percent": {"450 nm": 47, "550 nm": 52, "633 nm": 51, "650 nm": 52}, "permittivity_at_633_nm": {"ε1": 5.8, "ε2": 22}, "interband_ε2": {"0.5 eV": 61, "0.75 eV": 37, "1 eV": 36, "1.25 eV": 29, "1.5 eV": 24, "2 eV": 21, "3 eV": 16, "5 eV": 13}, "colour_CIELAB": {"L*": 77, "a*": -2, "b*": 4, "C*": 5}, "sunlight_absorbed_by_an_opaque_piece_percent": 45, "daylight_through_a_10_nm_film_percent": 21, "width_of_hyperbolic_range_eV": 0.0, "absorption_of_a_small_sphere_in_water_um2_per_um3": {"400 to 700 nm": 12, "700 to 1350 nm": 5.0}, "mean_interband_ε2_from_800_to_2500_nm": 35}, "structure": {"cell": {"a": 3.232, "c": 17.114}, "sites": [["Hf", "1a", 0, 0, 0], ["Hf", "1d", 0.5, 0.5, 0.5], ["Hf", "2g", 0, 0, 0.1892], ["Hf", "2g", 0, 0, 0.3776], ["Ru", "2h", 0.5, 0.5, 0.0943], ["Ru", "2h", 0.5, 0.5, 0.2827]], "relaxed_in": "r²SCAN", "starting_structure": "a calculated one from the Alexandria database"}, "ground_state": {"method": "r²SCAN", "program": "dft", "energy_above_hull_meV_per_atom": 24, "magnetic_order": "none"}, "notes_on_the_results": {"notes": ["The free electrons' plasma energy is 3.49 eV (3.9 across c and 2.5 along c). The plasmon is given for light polarised across c, where the crystal conducts best. That polarisation's ε₁ first rises through zero at 1.04 eV, but with an ε₂ of 28 that is too damped to count as a plasmon. The lowest zero that is sharp, or has little loss, is the plasmon at 13.60 eV.", "Up to 8 eV, the mean ε₂ of the transitions between bands has a local peak of 19 at 4.2 eV. For light polarised across c, the ε₂ of the transitions between bands is already over 1 at 0.3 eV, the lowest energy that is looked at, so no onset is given. A clear window, in which it stays under 1 just above the plasmon, is looked for only where the plasmon lies under 5 eV.", "The absorption of a small sphere of it in water has no strong, clear peak between 0.5 and 5 eV, but rises to 42 μm² per μm³ by 5 eV. The sphere's plasmon needs ε₁ near −3.5 and a small ε₂.", "From 0.55 eV to 1.03 eV, ε₁ is negative for one polarisation and positive for another, and that is the widest of several such stretches. But to count as hyperbolic it has to be larger in size than ε₂ in both, and no such range is 0.05 eV wide. Within that stretch it comes nearest at 0.70 eV, where ε is −17 + 42i across c and 17 + 40i along c."]}, "run_times": {"this_property": ["r²SCAN single point with independent-particle optics (10 atoms, 507 k-points, 214 bands, k·p interpolation between the k-points): 2.6 min on 4 vCPUs (AMD EPYC)."]}}